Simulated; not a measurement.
{"formula": "VWCr3", "space_group": "Cmcm", "property": "plasma frequency and Fermi velocity", "method": {"name": "r²SCAN", "program": "The DFT code and BoltzTraP2 26.3.1", "known_error": "In our tests on 28 metals, its plasma frequencies missed the measured ones by 13% in the median and were mostly too high, most of all in the magnets Fe and FeSn, at 1.7 and 2.6 times the measured."}, "notes": ["BoltzTraP2 interpolated the bands from 2475 irreducible k-points. The sums over the Fermi surface are at 300 K, without spin–orbit coupling. The plasma frequency is Drude's, unscreened. All electrons are taken to have one mean free path λ, which isn't calculated. Correlations that make electrons heavier are left out.", "These are the figures of the magnetic order that is given, and can change much with that order.", "The remaining notes are on the crystal's structure and ground state.", "r²SCAN puts the magnetic metals Cr, Fe and Co too low in energy beside many of their compounds, so one that has been made can seem unstable, most of all where that element is among its competing phases.", "r²SCAN can give a metal moments that are too large, or that the real one lacks, and can choose the wrong order."], "structure": {"cell": {"a": 4.196, "b": 14.929, "c": 4.196}, "sites": [["V", "4c", 0, 0.1503, 0.25], ["W", "4c", 0, 0.3488, 0.25], ["Cr", "4c", 0, 0.5486, 0.25], ["Cr", "4c", 0, 0.7502, 0.25], ["Cr", "4c", 0, 0.9519, 0.25]], "relaxed_in": "r²SCAN", "starting_structure": "a calculated one from the Alexandria database"}, "values": {"plasma_frequency_eV": 4.03, "rms_fermi_velocity_1e5_m_per_s": 4.64, "resistivity_times_mean_free_path_1e-16_ohm_m2": 14.9, "lowest_plasma_frequency_eV": 2.72, "highest_plasma_frequency_eV": 4.55, "resistivity_times_mean_free_path_along_best_axis_1e-16_ohm_m2": 11.9, "resistivity_times_mean_free_path_along_worst_axis_1e-16_ohm_m2": 30.2}, "ground_state": {"method": "r²SCAN", "program": "dft", "energy_above_hull_meV_per_atom": 101, "magnetic_order": "antiferromagnetic"}, "notes_on_the_results": {"notes": ["The plasma frequency is 4.55 eV along c, 4.54 along a and 2.72 along b, with a root mean square of 4.03. On their own k-mesh, these sums have 0.38 states per eV and atom at the Fermi level.", "The resistivity times λ is 11.9 × 10⁻¹⁶ Ω m² along a, 11.9 along c and 30.2 along b, with a harmonic mean of 14.9."]}, "run_times": {"this_property": ["r²SCAN single point with band energies, 18 runs (20 atoms, 336 k-points, spin-polarised): from 46 s (bands at 70 k-points) to 4.3 min (bands at 320 k-points) on 16 vCPUs (Intel Xeon), summing to 41 min.", "BoltzTraP2, band interpolation and Boltzmann transport, 5 runs (20 atoms, 30 bands): from 6 s (144 irreducible k-points) to 48 s (2,475 irreducible k-points) on 4 vCPUs (Intel Xeon), summing to 80 s.", "Together these used 11 vCPU-hours."]}}